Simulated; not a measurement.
{"formula": "GeOF2", "space_group": "Pnna", "property": "phonon spectrum", "method": {"name": "harmonic phonons by finite displacements in r²SCAN+rVV10", "program": "The DFT code for the forces and phonopy 4.13 for the interpolation, with our own scripts for the force constants and sums", "known_error": "In our tests of r²SCAN on insulators without moments, the highest optical frequency at Γ, without any longitudinal shift, was typically 1.3% from the measured one (91 crystals) and the entropy at 298 K 1.2% (62), with nine in ten within about 6 and 4%, but one soft polar mode was 30% too low."}, "notes": ["The force constants are from frozen waves at 8 distinct wavevectors, on a superlattice that is at least 8 Å across.", "The LO–TO splitting is from Born charges and ε∞ found by perturbation theory with r²SCAN.", "The sums over the modes are given whether or not the crystal survives to each temperature, and leave out anharmonicity and thermal expansion.", "An instability between the calculated wavevectors could be missed, as could a weak one to a uniform strain.", "The Debye temperature is that of a Debye spectrum with the same mean frequency, and can lie far from the usual one, which rests on the sound waves.", "The dispersion's lines are in the reciprocal axes of the conventional cell, and run from Γ up to the wave that doubles the primitive cell. A point with * is interpolated, which is least sure for the lowest branches, and can make a real mode imaginary. At ζ = 0 the longitudinal modes have their shift for that direction. On a superlattice under 10 Å across, a low mode with * can be off by half or more, as one was in our test of HfVGe. Here the interpolation may well make the lowest modes too soft.", "Wavevectors q are in the reciprocal axes of the conventional cell.", "The remaining notes are on the crystal's structure and ground state.", "The gap of a halide in r²SCAN+rVV10 is typically 25 to 35% too narrow, by our tests."], "caution": "Some of these results are doubtful; see the notes after them.", "structure": {"cell": {"a": 4.256, "b": 4.55, "c": 11.732}, "sites": [["Ge", "4c", 0.25, 0, 0.1655], ["O", "4d", 0.0433, 0.25, 0.25], ["F", "8e", -0.0048, 0.6994, 0.4148]], "relaxed_in": "r²SCAN+rVV10", "starting_structure": "a calculated one from the Alexandria database"}, "values": {"has_imaginary_modes": false, "highest_frequency_cm-1": 916, "optical_frequencies_at_gamma_cm-1": [30, 44, 49, 69, 92, 100, 104, 149, 150, 156, 172, 172, 173, 179, 184, 190, 192, 196, 207, 211, 248, 257, 271, 286, 292, 296, 297, 335, 351, 550, 550, 611, 613, 708, 733, 743, 744, 745, 747, 751, 753, 818, 818, 880, 916], "frequencies_at_zone_boundary_cm-1": {"q = (0, 0, 1/2)": [19, 19, 27, 27, 32, 32, 82, 82, 103, 103, 154, 154, 166, 166, 166, 166, 182, 182, 193, 193, 204, 204, 252, 252, 256, 256, 293, 293, 294, 294, 352, 352, 550, 550, 612, 612, 734, 734, 744, 744, 746, 746, 752, 752, 818, 818, 916, 916], "q = (0, 1/2, 1/2)": [22, 22, 54, 54, 55, 55, 90, 90, 120, 120, 152, 152, 158, 158, 175, 175, 175, 175, 188, 188, 214, 214, 216, 216, 218, 218, 273, 273, 353, 353, 356, 356, 576, 576, 577, 577, 718, 718, 728, 728, 752, 752, 766, 766, 875, 875, 888, 888], "q = (0, 1/2, 0)": [32, 32, 48, 48, 55, 55, 83, 83, 129, 129, 148, 148, 162, 162, 166, 166, 184, 184, 186, 186, 212, 212, 217, 217, 219, 219, 273, 273, 353, 353, 356, 356, 576, 576, 577, 577, 718, 718, 728, 728, 752, 752, 766, 766, 874, 874, 889, 889], "q = (1/2, 0, 0)": [41, 41, 52, 52, 60, 60, 88, 88, 105, 105, 130, 130, 151, 151, 155, 155, 168, 168, 205, 205, 221, 221, 231, 231, 269, 269, 278, 278, 298, 298, 331, 331, 546, 546, 642, 642, 708, 708, 735, 735, 758, 758, 772, 772, 823, 823, 876, 876], "q = (1/2, 0, 1/2)": [42, 42, 48, 48, 64, 64, 88, 88, 107, 107, 131, 131, 138, 138, 156, 156, 180, 180, 206, 206, 211, 211, 238, 238, 262, 262, 284, 284, 296, 296, 331, 331, 546, 546, 641, 641, 708, 708, 735, 735, 758, 758, 771, 771, 823, 823, 876, 876], "q = (1/2, 1/2, 1/2)": [60, 60, 74, 74, 75, 75, 87, 87, 100, 100, 126, 126, 141, 141, 146, 146, 186, 186, 198, 198, 212, 212, 225, 225, 237, 237, 259, 259, 347, 347, 348, 348, 582, 582, 582, 582, 722, 722, 725, 725, 760, 760, 761, 761, 863, 863, 864, 864], "q = (1/2, 1/2, 0)": [65, 65, 65, 65, 82, 82, 82, 82, 114, 114, 114, 114, 144, 144, 144, 144, 192, 192, 192, 192, 217, 217, 217, 217, 250, 250, 250, 250, 347, 347, 347, 347, 582, 582, 582, 582, 724, 724, 724, 724, 760, 760, 760, 760, 863, 863, 863, 863]}, "dispersion_cm-1": {"(ζ, 0, 0)": {"ζ = 0": [0, 0, 0, 30, 44, 49, 69, 92, 100, 104, 149, 150, 156, 172, 172, 179, 184, 190, 192, 196, 196, 207, 211, 248, 257, 271, 286, 292, 296, 297, 335, 351, 550, 550, 613, 643, 708, 733, 743, 744, 745, 747, 751, 784, 818, 818, 880, 916], "ζ = 1/4*": [18, 29, 40, 42, 52, 57, 76, 85, 97, 117, 130, 155, 157, 160, 162, 168, 169, 184, 196, 196, 209, 215, 216, 249, 264, 270, 280, 284, 297, 300, 332, 342, 546, 548, 631, 643, 706, 719, 737, 740, 751, 756, 759, 780, 820, 820, 877, 895], "ζ = 1/2": [41, 41, 52, 52, 60, 60, 88, 88, 105, 105, 130, 130, 151, 151, 155, 155, 168, 168, 205, 205, 221, 221, 231, 231, 269, 269, 278, 278, 298, 298, 331, 331, 546, 546, 642, 642, 708, 708, 735, 735, 758, 758, 772, 772, 823, 823, 876, 876]}, "(0, ζ, 0)": {"ζ = 0": [0, 0, 0, 30, 44, 49, 70, 92, 100, 107, 149, 150, 156, 172, 172, 173, 179, 184, 190, 192, 196, 207, 211, 257, 271, 286, 292, 296, 297, 312, 335, 351, 550, 550, 611, 613, 708, 733, 743, 744, 745, 751, 752, 753, 818, 880, 900, 916], "ζ = 1/4*": [7, 32, 35, 42, 53, 56, 69, 101, 109, 117, 130, 152, 153, 165, 170, 173, 175, 188, 190, 191, 202, 210, 211, 237, 250, 258, 274, 283, 324, 333, 353, 363, 556, 557, 600, 601, 712, 726, 729, 736, 748, 752, 758, 765, 853, 878, 896, 897], "ζ = 1/2": [32, 32, 48, 48, 55, 55, 83, 83, 129, 129, 148, 148, 162, 162, 166, 166, 184, 184, 186, 186, 212, 212, 217, 217, 219, 219, 273, 273, 353, 353, 356, 356, 576, 576, 577, 577, 718, 718, 728, 728, 752, 752, 766, 766, 874, 874, 889, 889]}, "(0, 0, ζ)": {"ζ = 0": [0, 0, 0, 30, 44, 49, 69, 92, 100, 104, 149, 150, 156, 172, 172, 173, 184, 190, 192, 193, 196, 207, 241, 248, 257, 271, 286, 292, 296, 297, 351, 353, 550, 550, 611, 613, 733, 735, 743, 744, 745, 747, 751, 753, 818, 818, 916, 916], "ζ = 1/4*": [10, 12, 17, 28, 38, 44, 74, 89, 101, 104, 151, 154, 156, 167, 170, 179, 180, 184, 192, 194, 200, 206, 246, 249, 255, 266, 289, 292, 295, 296, 352, 353, 550, 550, 611, 613, 733, 734, 743, 744, 745, 746, 751, 753, 818, 818, 916, 916], "ζ = 1/2": [19, 19, 27, 27, 32, 32, 82, 82, 103, 103, 154, 154, 166, 166, 166, 166, 182, 182, 193, 193, 204, 204, 252, 252, 256, 256, 293, 293, 294, 294, 352, 352, 550, 550, 612, 612, 734, 734, 744, 744, 746, 746, 752, 752, 818, 818, 916, 916]}}, "density_of_states": {"bin_width_cm-1": 50, "percent_of_modes": [6, 11, 10, 13, 12, 8, 4, 3, 0, 0, 1, 4, 3, 0, 9, 8, 2, 6, 0]}, "mean_frequency_cm-1": 361, "mean_frequency_by_element_cm-1": {"Ge": 288, "O": 507, "F": 325}, "debye_temperature_of_the_mean_frequency_K": 693, "widest_gap_cm-1": 182, "branch_groups": [{"branches": 32, "range_cm-1": [0, 363], "kinetic_energy_percent": {"F": 55, "Ge": 28, "O": 17}}, {"branches": 4, "range_cm-1": [545, 643], "kinetic_energy_percent": {"O": 74, "Ge": 20}}, {"branches": 8, "range_cm-1": [706, 784], "kinetic_energy_percent": {"F": 76, "Ge": 22}}, {"branches": 4, "range_cm-1": [818, 916], "kinetic_energy_percent": {"O": 88, "Ge": 10}}], "zero_point_energy_meV_per_atom": 67.2, "vibrational_free_energy_meV_per_atom": {"50 K": 66, "100 K": 63, "200 K": 50, "298 K": 28, "600 K": -73, "1000 K": -262}, "vibrational_entropy_J_per_K_mol_atoms": {"50 K": 3.5, "100 K": 8.7, "200 K": 17.6, "298 K": 24.5, "600 K": 39.1, "1000 K": 51.1}, "isochoric_heat_capacity_J_per_K_mol_atoms": {"50 K": 5.1, "100 K": 10.2, "200 K": 15.6, "298 K": 18.7, "600 K": 22.8, "1000 K": 24.1}, "isochoric_specific_heat_at_298_K_J_per_g_K": 0.591, "mean_on_site_force_constant_N_per_m": {"Ge": 657, "O": 319, "F": 193}, "rms_displacement_along_one_axis_at_298_K_Å": null, "rms_displacement_along_one_axis_at_0_K_Å": null, "rms_displacement_by_axis_at_298_K_Å": null}, "ground_state": {"method": "r²SCAN+rVV10", "program": "dft", "energy_above_hull_meV_per_atom": 91, "magnetic_order": "none"}, "notes_on_the_results": {"notes": ["No mode is imaginary at the wavevectors that were calculated. Between them the interpolation dips to 11i cm⁻¹ in a few modes, which is probably its own error. Calculated directly at q = (0, 1/6, 0), where it gave 11i, the lowest mode is 19 cm⁻¹.", "The optical frequencies at Γ are without the shift of the longitudinal modes, which takes none above the highest.", "The zone's boundary is listed only where a wave doubles the cell. The softest mode there has 57% of its kinetic energy on Ge, 28% on F and 15% on O.", "The displacements are unsettled and may be far off, and the sums at 50 to 200 K are less sure than the rest, since they rest on the longest waves, which the interpolation makes too soft.", "The remaining notes are on the crystal's structure and ground state.", "Another structure of this formula, one from our own calculations in space group P2_1/c, whose strongest bonds, judged by their lengths, form layers, lies 82 meV per atom below the crystal."]}, "run_times": {"this_property": ["r²SCAN+rVV10 single point, 2 runs (16 atoms): 15 s (64 k-points) and 17 s (60 k-points) on 4 vCPUs (AMD EPYC).", "r²SCAN+rVV10 single point, 65 runs: from 6 s (16 atoms, 64 k-points) to 55 s (96 atoms, 10 k-points) on 16 vCPUs, summing to 15 min.", "r²SCAN DFPT permittivity and Born charges with their ground state (16 atoms, 36 k-points, further k-points of its own for the field's response): 12 s on 16 vCPUs (AMD EPYC).", "phonopy, phonon spectrum and thermal properties from given force constants (16 atoms): 3 s on 4 vCPUs (AMD EPYC).", "phonopy, phonon density of states from given force constants (16 atoms): 2 s on 4 vCPUs (AMD EPYC).", "phonopy, phonon dispersion from given force constants (16 atoms): 1 s on 4 vCPUs (AMD EPYC).", "Together these used 4.1 vCPU-hours."]}}